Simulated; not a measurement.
{"step": "WF* → W* + F*", "covered_by": "F*, 18 in the cell, or 14.5 a nm²", "face": "tetragonal WSi₂(112)", "about": "Part of a network of reactions for the thermal atomic layer deposition of WSi2 on itself. The slab was cut from the crystal at rev-vdW-DF2's lattice (a = 3.226, c = 7.858 Å), and is 8.4 Å thick, with its lowest 57% of atoms held and Si outermost. In rev-vdW-DF2 it had the lowest surface energy of 19 endings of 9 low-index faces that aren't polar, each in its smallest cell, at chemical potentials midway between those of the film's equilibria with its two neighbouring solids. In rev-vdW-DF2's tests of this slab with Cl, CO and an adatom, a finer k-mesh than the energies' moved an energy of adsorption by up to 0.005 eV (0.3%), a wider cell (where the site was the same) by 0.04 eV (2.4%), and more held layers by 0.09 eV (5.5%), where the percentages are of those energies' mean size. Its outer atoms shift off their symmetric places, in patterns that lie within 0.02 eV a cell of one another. The film is taken to be this form of the crystal, though it may grow in another, or be amorphous.", "method": "Plane-wave PAW DFT in our DFT code. rev-vdW-DF2 made the structures and vibrations, from starts that learned potentials proposed, and r²SCAN+rVV10, optB88-vdW and RPBE are single points on those structures. optB88-vdW is close kin to rev-vdW-DF2, so their agreement shows little. RPBE has no dispersion, so it binds large fragments too weakly, to the slab and to each other. A star marks what is adsorbed. Energies are electronic, with no zero-point energy unless they say so. PET-MAD ran with D3 dispersion. The slab is W24Si60, with its lowest 48 atoms held, in a cell of 1.24 nm² by 25 Å, with a dipole correction. Its k-mesh is 2×2 shifted for structures and 3×3 for energies, which are extrapolated from a Gaussian smearing of 0.2 eV. Each energy had a search for lower electronic states. rev-vdW-DF2's also tested for a magnet, and the other methods have spin only where it found one. In a bond or a structure the slab's atoms are marked (s) and the layer's (l), and z is from the slab's highest atom under the layer alone. Atoms count as bonded within 1.22 times the sum of their covalent radii plus 0.1 Å, and hollows of different stacking aren't told apart. Wavenumbers are with the slab held still, so by the reduced mass the stretch of a bond to one of its atoms is too low, by up to about half where that atom is much the lighter. The layer is held still too, so the stretch of a heavy atom's bond to one of its light atoms can be several times too low. The layer's copies are spectators, and whatever the equation names is added to them. Every structure has that same count, which stay whole on the slab but are arranged anew, and its energy is taken against the layer alone, as its own search arranged it, which needn't be the lowest way. What is added can squeeze the spectators into the rest of a small cell, which can cost more than on a wide face at this coverage. Only a metal atom that is added, bare or in a complex, may bond to spectators, and not if one of its ligands is their like. Any other bond to one counts as another species, and so as another step. Whether such a layer would form, or last at a process's temperature, isn't tested here. Each reactant and product is at its lowest found, in a cell of its own with the whole layer.", "the_layer_alone_in_rev-vdW-DF2": {"copies_by_their_bonds": {"F to 1 Si": 12, "F to 1 Si and 1 W": 4, "F to 2 Si": 2}, "it_rebuilds_the_face": "It moves atoms of the slab by up to about 1.5 Å."}, "search": "The learned potential PET-MAD began 36 scans and 80 guesses with the bonds half made, tried tops in 64 further arrangements of the spectators, and refined the lowest.", "known_errors": ["Against 15 barriers of small molecules on Ru, Rh, Ir and NiAl, derived from measurements (three are those of functionals that match molecular beams, one of them RPBE), the mean absolute error was 0.41 eV (46% of the mean size) in rev-vdW-DF2, 0.50 (55%) in r²SCAN+rVV10, 0.35 (39%) in optB88-vdW and 0.16 (18%) in RPBE. On average rev-vdW-DF2 put the 7 from the gas 0.56 eV (77%) too low, the 5 splittings on the surface 0.29 eV (31%) too low and the 3 recombinations 0.28 eV (22%) too high. In rev-vdW-DF2, 29 differences between them of over 0.2 eV (0.87 on average) were 58% off, and 86% had the right sign. So rev-vdW-DF2 missed our pass mark (0.2 eV and 25%, with differences under 50% off and 85% right in sign). RPBE met it. Trends between faces are barely tested. No measured case had a halogen, a precursor or a large ligand, or was on Mo or a silicide.", "In all 26 whole reactions that were checked against tabulated enthalpies (of metal halides, carbonyls and RuO₄), all four methods put the way from the gaseous precursor to the film too far uphill, by a mean 1.6 to 1.9 eV a molecule (47% to 57% of the mean size). Their spread doesn't show this error, and how it's shared among the steps is unknown.", "That check is of clean faces. Among spectators only two values were checked, water's binding among O on Ru and CO's barrier to burning among O on Rh (with 0.44 of a layer, against the measured 0.5), and the mean absolute error was 0.18 eV (20% of the mean size) in rev-vdW-DF2, 0.33 (37%) in r²SCAN+rVV10, 0.18 (21%) in optB88-vdW and 0.27 (30%) in RPBE. These are too few for a pass.", "A lower arrangement may exist. A fragment that is no step's reactant has seldom had such a start.", "Of 161 random states and tops on covered faces, a search twice as long from another seed found one lower by over 0.1 eV for 29 (18%), by 1.12 eV at most, and only a higher one for 25. It found one for 1 of the 2 that had none.", "In 14 random cases with no spin in the narrower cells, VASP's r²SCAN+rVV10 gave the saddles' heights over their two ends within 0.008 eV of this program's on average (1.0% of their mean size), and 0.04 eV at worst."], "outcome": "Its barrier is unknown, which doesn't show that the step is slow. The search with the potential found no path from these reactants to these products. That may mean that the layer leaves it no room or reacts with it, or only that the search failed.", "notes": ["W* is bonded to a spectator, which the reactant and the top weren't allowed to be. So the two sides aren't alike, and no energy or rate is taken from the products."], "notes_on_the_results": {"doubts": ["WF*, with the layer, moves an atom of the slab by about 1.19 Å, so it doesn't simply lie on the face as that was cut.", "In rev-vdW-DF2 1 of 5 starts of WF* didn't stay as they were. The lowest of those moved an atom of the surface by 2.3 Å, 0.58 eV above the given state.", "F*, with the layer, moves an atom of the slab by about 1.77 Å, so it doesn't simply lie on the face as that was cut."]}, "run_times": ["a search for a fragment's layers with the learned potential PET-MAD (113 atoms): 4,293 s on 16 vCPUs (AMD EPYC).", "anneals by molecular dynamics, and relaxations with a learned potential, and not DFT (102 atoms): 101 s on one shared H100.", "relaxations with a learned potential, and not DFT (102 atoms): 2 s on one shared H100.", "rev-vdW-DF2 relaxation of a slab in our DFT code, 4 runs (102 atoms): 96 to 160 s each on 16 vCPUs (AMD EPYC).", "rev-vdW-DF2 single point on a slab in our DFT code, with a search for lower electronic states (102 atoms): 266 s on 16 vCPUs (AMD EPYC).", "a search for a fragment's poses with the learned potential PET-MAD (86 atoms): 208 s on 16 vCPUs (AMD EPYC).", "a search for a step's saddles with the learned potential PET-MAD, 2 runs (86 to 104 atoms): 963 to 1,061 s each on 16 vCPUs (AMD EPYC, Intel Xeon).", "a search for a fragment's poses among spectators with the learned potential PET-MAD (104 atoms): 1,206 s on 16 vCPUs (AMD EPYC)."]}